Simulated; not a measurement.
{"formula": "Na4ZnU3N8", "space_group": "R-3m", "property": "orbital make-up of the electronic states", "method": {"name": "r²SCAN, with Löwdin's projections of the states", "program": "our DFT code", "known_error": "In our tests on 61 crystals, our DFT code and VASP agreed within 0.05 eV on a centre and 1 point on a share nine times in ten, but another choice of orbitals often changes a share by 10 to 60% of itself, and typically moves a centre by 0.1 eV, or by 0.3 for an early metal's d and 0.7 for a metal's p."}, "notes": ["Our DFT code projects the states on free atoms' orbitals, made orthogonal by Löwdin's method, and our own script averages over energy, so counts and shares are approximate.", "A shell's centre is the mean energy of the middle 80% of its filled states, over all its element's atoms, and its marks are the means around their 10% and 90% points. Its count includes its share of the bonds, so a formally empty shell has one too.", "What a shell has below the lowest energy that is counted, as in the 2s bands of N, O and F, is left out, so its count can be short.", "In our tests against measurement (in arXiv:1505.05245 and arXiv:2007.11150), r²SCAN put the d states of Zn and Cd 1.6 to 3.2 eV too high.", "Energies are from the valence-band top, and states are counted down to −12 eV, or −17 for Zn 3d. A shell may have gaps between its marks, so its centre is a mean and needn't be a level. Weight in a distant band can pull a mark far out, and the centre too.", "In reality the 5f states of U are much changed by spin–orbit coupling and by correlation, which are left out, so their figures are only a rough guide.", "The shares of the highest filled and the lowest empty state are means over any states that are degenerate with them. Those within 0.3 eV can differ, since a flatter band nearby can outweigh that state.", "The rest of the states lies in shells that aren't named, such as most elements' outer s, or in no orbital, as between the atoms. Most metals' empty p shells aren't projected on, so their neighbours' counts and shares take in part of that weight.", "The d shell of U is wide enough to take in part of the neighbours' states, so its weight in the filled states can be too high.", "The remaining notes are on the crystal's structure and ground state.", "One of its competing phases is an azide, and r²SCAN makes azides too stable beside N₂. So an azide can seem stable though the real one would release energy by giving off N₂.", "In our tests against measurement, r²SCAN bound U₂N₃ too strongly, by 0.12 to 0.15 eV per atom, though it had UN's formation energy right.", "The gap in r²SCAN is typically 20 to 30% too narrow, by our tests.", "With spin–orbit coupling a gap in r²SCAN is usually too narrow, so it needn't be nearer the real one than the gap without."], "values": {"filled_shells": {"Zn 3d": {"electrons_per_atom": 10.0, "centre_eV": -5.96, "lower_mark_eV": -6.0, "upper_mark_eV": -5.7}, "U 6d": {"electrons_per_atom": 2.0, "centre_eV": -3.05, "lower_mark_eV": -6.3, "upper_mark_eV": -1.1}, "U 5f": {"electrons_per_atom": 2.6, "centre_eV": -1.56, "lower_mark_eV": -3.8, "upper_mark_eV": -0.5}, "N 2p": {"electrons_per_atom": 3.9, "centre_eV": -2.06, "lower_mark_eV": -3.8, "upper_mark_eV": -0.5}}, "shares_within_0.3_eV_of_the_valence_band_top_percent": {"N 2p": 70, "U 5f": 19, "U 6d": 3, "Zn 3d": 2, "the rest": 6}, "shares_within_0.3_eV_of_the_conduction_band_bottom_percent": {"U 5f": 95, "N 2p": 2, "U 6d": 1, "the rest": 2}, "shares_of_the_highest_filled_state_percent": {"N 2p": 69, "U 5f": 23, "Zn 3d": 3, "U 6d": 1, "the rest": 5}, "shares_of_the_lowest_empty_state_percent": {"U 5f": 96, "N 2p": 1, "the rest": 2}}, "structure": {"cell": {"a": 6.828, "c": 16.723}, "sites": [["Na", "3a", 0, 0, 0], ["Na", "9e", 0.5, 0, 0], ["Zn", "3b", 0, 0, 0.5], ["U", "9d", 0.5, 0, 0.5], ["N", "6c", 0, 0, 0.2298], ["N", "18h", 0.1537, 0.8463, 0.1043]], "relaxed_in": "r²SCAN", "starting_structure": "a calculated one from the Alexandria database"}, "ground_state": {"method": "r²SCAN", "program": "our DFT code", "energy_above_hull_meV_per_atom": 30, "magnetic_order": "none"}, "run_times": {"this_property": ["Our DFT code, r²SCAN single point with density of states (16 atoms, 5×5×5 k-mesh, 10×10×10 k-mesh for the density of states): 36 s on 16 vCPUs (Intel Xeon)."]}}